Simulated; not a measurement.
{"formula": "CsNH2SO3", "space_group": "Pnma", "property": "relaxed structure and formation energy", "method": {"name": "r²SCAN", "program": "dft", "known_error": "On oxides and halides in our tests, it missed measured formation enthalpies by 0.07 eV per atom and volumes by 1% on average. Its competing phases and elements may have used any of our builds. Put on one zero, their energies agreed within 0.13 meV per atom in nine of ten, but about one magnetic run in fifty ended in another state."}, "notes": ["The hull is built from a list of measured and predicted phases of these elements, in the same method. Most of those were relaxed by a learned potential and then loosely by DFT, which in a few left the potential's cell as it was.", "The formation energy leaves out zero-point energy, which matters with so much hydrogen, and in our tests those of compounds rich in N–H bonds lay 0.06 to 0.19 eV per atom below their measured enthalpies.", "A label such as O1 counts that element's sites, in the structure's order.", "A real form can lie above another if it is made at high pressure or temperature. DFT can also misrank two forms, as r²SCAN puts rutile above anatase, and hcp Co above bcc.", "The gap in r²SCAN is typically 20 to 30% too narrow, by our tests."], "values": {"formation_energy_eV_per_atom": -1.225, "energy_above_hull_meV_per_atom": 86, "cohesive_energy_eV_per_atom": 3.93, "band_gap_eV": 5.97, "gap_is_direct": false, "least_direct_gap_eV": 6.0, "density_g_per_cm3": 3.16, "volume_Å3_per_atom": 15.05, "magnetic_order": "none", "dimensions_of_bonding": 3, "is_polar": false, "nearest_neighbours_Å": {"N–H": 1.02, "S–O": 1.46, "Cs–O": 3.06}, "neighbours": {"Cs": "9 O at 3.06 to 3.37 Å and 2 N at 3.34 and 3.70 Å", "N": "2 H at 1.02 Å (108° apart), 1 S at 1.67 Å and 2 Cs at 3.34 and 3.70 Å", "H": "1 N at 1.02 Å, facing 1 O at 2.09 Å (N–H···O 146°)", "S": "3 O at 1.46 Å and 1 N at 1.67 Å", "O1": "1 S at 1.46 Å and 3 Cs (1 at 3.06 and 2 at 3.37 Å)", "O2": "1 S at 1.46 Å and 3 Cs (1 at 3.27, 1 at 3.28 and 1 at 3.36 Å)"}, "shortest_distances_of_other_pairs_Å": {"Cs–S": 3.8}, "lowest_mixture_of_other_formulas": [{"formula": "(NH4)2SO4", "space_group": "Pna2_1", "share_of_atoms": 0.469, "formation_energy_eV_per_atom": -0.886, "structure_is_from": "the Materials Project"}, {"formula": "Cs2SO4", "space_group": "Pnma", "share_of_atoms": 0.438, "formation_energy_eV_per_atom": -2.043, "structure_is_from": "the Materials Project"}, {"formula": "N2", "space_group": "Pa-3", "share_of_atoms": 0.062, "formation_energy_eV_per_atom": -0.016, "structure_is_from": "the Materials Project"}, {"formula": "S", "share_of_atoms": 0.031}], "energy_above_that_mixture_meV_per_atom": 86}, "measured": ["Measured on CsH2SNO3 (P21/c): volume 14.83 Å³/atom (298 K, diffraction)."], "structure": {"cell": {"a": 8.625, "b": 6.577, "c": 8.49}, "sites": [["Cs", "4c", 0.1231, 0.25, 0.0803], ["N", "4c", 0.5029, 0.25, 1.0007], ["H", "8d", 0.0073, 0.1249, 0.4286], ["S", "4c", 0.1441, 0.25, 0.6334], ["O", "4c", 0.2943, 0.25, 0.5538], ["O", "8d", 0.1169, 0.0636, 0.7233]], "relaxed_in": "r²SCAN", "before_relaxation": {"source": "a calculated one from the Materials Project", "space_group": "Pnma", "cell": {"a": 8.702, "b": 6.789, "c": 8.686}, "sites": [["Cs", "4c", 0.1088, 0.25, 0.0998], ["N", "4c", 0.4972, 0.25, 0.96], ["H", "8d", 0.0023, 0.1304, 0.4682], ["S", "4c", 0.1553, 0.25, 0.656], ["O", "4c", 0.2932, 0.25, 0.5581], ["O", "8d", 0.138, 0.0677, 0.7454]]}}, "notes_on_the_results": {"notes": ["DFT reaches this structure both by itself and after a learned potential has taken the relaxation's first steps. No distortion of lower symmetry was looked for, except any that an order of spins or orbitals brings, so the crystal may be unstable against one.", "The formation energy is relative to bcc Cs, N₂ molecules, H₂ molecules, orthorhombic S₈ and O₂ molecules.", "Another structure of this formula, a measured one (COD 8101552) in space group P2_1/c, lies 26 meV per atom below the crystal. That structure has a formation energy of −1.250 eV per atom and 14.8 Å³ per atom, and is listed with 32 atoms in its primitive cell. On its own mesh of k-points, that structure's gap is 6.0 eV in r²SCAN.", "The relaxed crystal is itself among the listed phases, one from the Materials Project, and the Materials Project or the COD lists a sample in its space group.", "No moments survive from a start with parallel spins.", "The band gap is indirect, from a point near k = (0, 0.33, 0) to Γ. The least direct gap lies at Γ. Here k is in the reciprocal axes of the conventional cell."]}, "run_times": {"relaxation_and_ground_state": ["The learned potential PET-MAD, first guess at the structure, which DFT may not use (32 atoms): 18 s on 4 vCPUs (AMD EPYC).", "r²SCAN single point, 2 runs (32 atoms, spin-polarised): 24 s (16 k-points) and 25 s (24 k-points) on 4 vCPUs (AMD EPYC).", "r²SCAN single point (32 atoms, 72 k-points): 9 s on 16 vCPUs (AMD EPYC).", "r²SCAN relaxation, 2 runs (32 atoms): 12 s (24 k-points, 6 steps) and 14 s (3×3×3 k-mesh, 8 steps) on 16 vCPUs (AMD EPYC).", "r²SCAN single point with band energies, 2 runs (32 atoms, 24 k-points): 7 s (bands at 11 k-points) and 14 s (bands at 58 k-points) on 16 vCPUs (AMD EPYC).", "Together these used 19 vCPU-minutes."]}}